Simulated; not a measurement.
{"material": "amorphous As₁₆Se₄₈S₂₆Te₁₀", "nominal_atomic_percent": {"As": 16.0, "S": 26.0, "Se": 48.0, "Te": 10.0}, "how_its_cells_were_made": "A learned potential (a NEP) cooled 6 melts of about 100 atoms (starting temperature 1200 K) at 0.7 K/ps, under 0.3 GPa, and another, PET-MAD, annealed them. VASP, in r²SCAN+rVV10 without spin, then relaxed each glass's atoms and volume at 0 K. The melts were cooled under a load, which was chosen to bring six trial glasses near their measured densities. So fast a quench leaves more disorder than a real glass has, and the composition may really crystallise or unmix.", "cell": "Number 4 of 5. One cell's values scatter about the glass's.", "atoms_in_the_cell": {"As": 16, "S": 26, "Se": 48, "Te": 10}, "structure": {"method": "A learned potential's quench, last relaxed in r²SCAN+rVV10 by our DFT code.", "cubic_cell_side_angstrom": 14.349, "positions_angstrom": {"As": [[4.27, 4.36, 0.08], [3.51, 10.7, 7.8], [11.86, 10.38, 3.77], [1.94, 3.9, 0.87], [12.37, 10.53, 10.35], [10.21, 0.63, 1.97], [7.28, 6.03, 6.87], [6.4, 3.23, 4.89], [2.57, 4.11, 11.46], [6.93, 8.69, 9.27], [7.29, 13.92, 11.2], [0.34, 9.43, 8.24], [4.32, 7.48, 1.26], [8.87, 4.55, 1.34], [1.88, 4.8, 4.22], [0.83, 11.59, 12.54]], "S": [[2.38, 9.31, 9.19], [2.23, 10.48, 5.94], [1.7, 9.51, 12.84], [4.52, 11.5, 10.81], [1.3, 5.96, 7.39], [11.85, 9.55, 1.66], [7.57, 6.91, 10.6], [2.4, 2.02, 10.42], [10.08, 8.68, 12.38], [3.6, 0.32, 5.4], [8.79, 5.1, 13.51], [13.02, 10.96, 12.48], [11.96, 14.13, 11.0], [3.54, 10.01, 13.62], [6.28, 1.31, 10.2], [1.63, 5.76, 2.17], [2.34, 1.79, 6.1], [14.03, 4.36, 4.66], [8.08, 11.26, 13.41], [6.8, 1.24, 1.89], [10.93, 3.67, 1.99], [10.17, 12.64, 1.79], [5.87, 5.39, 5.25], [6.3, 8.49, 0.84], [5.81, 13.81, 1.97], [3.84, 5.2, 9.9]], "Se": [[4.47, 13.86, 7.29], [7.9, 10.91, 2.84], [5.05, 9.67, 12.02], [4.6, 0.36, 13.28], [0.37, 1.67, 9.77], [2.25, 0.69, 13.47], [9.77, 1.99, 6.45], [3.57, 11.55, 2.9], [10.38, 1.18, 10.0], [9.17, 7.1, 3.92], [6.31, 12.18, 9.79], [7.34, 4.08, 8.32], [8.58, 12.13, 6.59], [11.79, 13.74, 4.84], [11.65, 3.19, 7.13], [0.5, 5.24, 10.94], [5.54, 7.49, 7.73], [2.95, 4.58, 7.99], [0.28, 1.05, 5.86], [13.39, 8.37, 9.99], [9.09, 8.85, 8.1], [3.15, 2.43, 2.36], [9.1, 13.6, 9.57], [2.66, 12.91, 8.43], [13.9, 2.3, 3.95], [10.94, 5.93, 5.0], [6.69, 12.72, 3.72], [5.21, 5.31, 2.06], [13.6, 8.96, 4.7], [0.47, 6.35, 13.04], [6.62, 8.92, 3.0], [8.83, 3.2, 4.63], [10.14, 12.13, 14.02], [11.2, 4.87, 8.74], [8.99, 10.53, 11.59], [0.27, 12.07, 0.62], [3.79, 9.83, 4.47], [13.39, 12.3, 3.85], [8.43, 1.15, 0.38], [1.95, 6.9, 5.49], [6.06, 2.51, 7.13], [14.03, 11.68, 9.01], [9.51, 6.88, 1.62], [4.04, 6.55, 13.38], [13.61, 0.86, 11.83], [12.15, 0.61, 0.6], [9.74, 7.25, 10.74], [8.4, 9.84, 6.07]], "Te": [[1.44, 10.32, 1.98], [12.45, 3.24, 0.19], [12.37, 6.33, 13.95], [12.13, 7.68, 6.36], [1.87, 0.31, 1.6], [13.31, 7.57, 1.93], [9.18, 3.17, 12.03], [11.68, 3.9, 11.1], [11.06, 12.5, 6.96], [5.62, 2.45, 12.26]]}}, "density": {"method": "The volume that VASP's r²SCAN+rVV10 gave after the learned potential's quench.", "known_error": "It was about 4% under the measured density in 32 chalcogenide glasses and films.", "g_per_cm3": 3.99}, "thermal_conductivity": {"method": "Calculated by the harmonic theory of Allen and Feldman, in r²SCAN+rVV10 without spin, by our plane-wave PAW DFT code. That relaxed the cell's atoms again at its volume, to 0.003 eV/Å, and found its force constants by perturbation theory, at 300 eV and Γ. They were interpolated to 4×4×4 wavevectors, with the long-ranged forces of the Born charges. A mode's diffusivity sums its couplings to the others by the heat flux, and we gave that sum's delta function a Gaussian's standard deviation of 0.39 meV, which is four spacings of the lower half of the modes. The modes have Bose–Einstein statistics, and the structure is frozen at every temperature. Anharmonicity, the long free paths of sound waves, any electrons' heat and a film's interfaces are left out.", "known_error": "It usually reads low, and it failed its check on changes. For about 35 chalcogenide glasses and films at room temperature, it gave a median of about 0.75 of the measured value, and 0.6 to 1.15 for eight in ten. Most bulk selenides read about 0.7, as did Ge₂Sb₂Te₅, the best-measured film, while one laboratory's films and two Te-rich glasses mostly read high. It followed the changes among bulk Ge–Ga–Se glasses, but among like tellurides it did worse than assuming none. Other temperatures are unchecked, and many such glasses soften or crystallise below 600 K.", "cautions": ["Some of these results are doubtful; see the notes after them."], "at_300_k_w_per_m_k": 0.131, "along_x_y_and_z_at_300_k_w_per_m_k": [0.122, 0.142, 0.13], "by_temperature_w_per_m_k": {"100 K": 0.123, "150 K": 0.128, "200 K": 0.13, "250 K": 0.131, "300 K": 0.131, "400 K": 0.132, "500 K": 0.132, "600 K": 0.132}, "notes_on_the_results": {"cautions": ["In this cell, some interpolated modes away from Γ are imaginary, and are left out."]}}, "dielectric_response": {"method": "Perturbation theory in r²SCAN+rVV10 by our DFT code, on one shifted k-point, with the ions' part from the harmonic modes at Γ. One soft mode can dominate that part in a cell.", "known_error": "These weren't checked against measurements, and defect levels in a quenched cell's gap can inflate them. In 99 chalcogenide cells the electronic constant was a median 6% above that of a method in VASP, and the static one 9%.", "electronic_dielectric_constant": 7.61, "static_dielectric_constant": 10.4, "mean_born_charges_e": {"As": 1.58, "S": -0.75, "Se": -0.29, "Te": 0.82}}, "notes_on_the_results": {"remarks": ["One melt gave no relaxation. The relaxation stalled."]}, "run_times": ["r²SCAN+rVV10 relaxation, perturbation theory with a field and Allen–Feldman sums in our DFT code (100 atoms): 1,052 s on 16 vCPUs (AMD EPYC)."]}